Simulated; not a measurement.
{"formula": "ZnNi4O5", "space_group": "C2/m", "property": "phonon spectrum", "method": {"name": "harmonic phonons by finite displacements in r²SCAN+U", "program": "The DFT code for the forces and phonopy 4.13 for the interpolation, with our own scripts for the force constants and sums", "known_error": "In our tests of r²SCAN on magnetic insulators, mostly with a U, the highest optical frequency at Γ, without any longitudinal shift, was typically 1% from the measured one and at worst 35% (17 crystals), and the entropy, which lacks the spins' part, up to 22% too low (4)."}, "notes": ["The force constants are from frozen waves at 14 distinct wavevectors, on a superlattice that is at least 11 Å across.", "The LO–TO splitting is from Born charges and ε∞ found by perturbation theory with PBEsol+U, on the crystal as relaxed in PBEsol+U, with a U of 6.2 eV on Ni, so the longitudinal modes and the highest frequency are less sure than the rest.", "The optical frequencies at Γ are without the shift of the longitudinal modes.", "The sums over the modes are given whether or not the crystal survives to each temperature, and leave out anharmonicity, thermal expansion and the spins' part.", "An instability between the calculated wavevectors could be missed, as could a weak one to a uniform strain.", "The Debye temperature is that of a Debye spectrum with the same mean frequency, and can lie far from the usual one, which rests on the sound waves.", "The dispersion's lines are in the reciprocal axes of the conventional cell, and run from Γ up to the wave that doubles the primitive cell. A point with * is interpolated, which is least sure for the lowest branches, and can make a real mode imaginary. At ζ = 0 the longitudinal modes have their shift for that direction.", "Wavevectors q are in the reciprocal axes of the conventional cell.", "The remaining notes are on the crystal's structure and ground state.", "In our tests on oxides of divalent Mn or Ni, the gap in r²SCAN with a U was mostly too narrow, by up to 1.8 eV.", "r²SCAN+U can choose the wrong magnetic order, or give one to a crystal that really has none."], "values": {"has_imaginary_modes": false, "highest_frequency_cm-1": 570, "optical_frequencies_at_gamma_cm-1": [139, 164, 168, 189, 189, 189, 205, 216, 265, 272, 284, 299, 328, 353, 358, 360, 363, 363, 379, 384, 384, 389, 395, 517, 517, 521, 524], "highest_longitudinal_frequency_at_gamma_cm-1": 564, "frequencies_at_zone_boundary_cm-1": {"q = (0, 0, 1/2)": [91, 93, 98, 100, 162, 172, 173, 190, 199, 203, 215, 237, 253, 265, 315, 319, 322, 354, 360, 369, 372, 377, 383, 427, 434, 490, 490, 542, 549, 557], "q = (1, 0, 1/2)": [119, 123, 126, 130, 156, 158, 169, 178, 189, 193, 217, 217, 256, 277, 314, 319, 324, 336, 355, 368, 371, 391, 393, 400, 405, 491, 491, 543, 550, 557], "q = (1, 0, 0)": [121, 134, 139, 146, 152, 161, 167, 175, 175, 181, 234, 242, 260, 269, 274, 319, 333, 341, 344, 364, 365, 367, 367, 411, 419, 474, 543, 544, 547, 554], "q = (1/2, 1/2, 0)": [154, 157, 174, 185, 191, 196, 202, 204, 216, 225, 255, 271, 280, 290, 297, 327, 353, 358, 374, 378, 383, 403, 410, 416, 419, 473, 501, 503, 526, 530], "q = (1/2, 1/2, 1/2)": [155, 159, 185, 185, 198, 200, 205, 206, 213, 221, 244, 262, 268, 278, 314, 320, 326, 374, 375, 399, 401, 406, 407, 430, 433, 471, 474, 503, 505, 544]}, "dispersion_cm-1": {"(ζ, 0, 0)": {"ζ = 0": [0, 0, 0, 139, 164, 171, 189, 189, 189, 205, 216, 266, 272, 286, 299, 328, 353, 358, 360, 363, 375, 379, 384, 389, 394, 517, 517, 521, 524, 563], "ζ = 1/2": [72, 76, 132, 140, 160, 164, 176, 182, 185, 195, 199, 260, 269, 276, 296, 323, 331, 343, 354, 359, 359, 372, 406, 407, 410, 481, 517, 531, 552, 567], "ζ = 1": [121, 134, 139, 146, 152, 161, 167, 175, 175, 181, 234, 242, 260, 269, 274, 319, 333, 341, 344, 364, 365, 367, 367, 411, 419, 474, 543, 544, 547, 554]}, "(0, ζ, 0)": {"ζ = 0": [0, 0, 0, 143, 164, 168, 189, 189, 190, 205, 216, 265, 272, 284, 299, 328, 353, 358, 360, 363, 375, 379, 384, 389, 395, 517, 517, 521, 524, 564], "ζ = 1/2": [156, 160, 176, 191, 194, 200, 205, 207, 209, 214, 250, 259, 281, 299, 301, 325, 338, 360, 370, 377, 396, 406, 408, 431, 433, 471, 474, 517, 522, 529], "ζ = 1": [121, 134, 139, 146, 152, 161, 167, 175, 175, 181, 234, 242, 260, 269, 274, 319, 333, 341, 344, 364, 365, 367, 367, 411, 419, 474, 543, 544, 547, 554]}, "(0, 0, ζ)": {"ζ = 0": [0, 0, 0, 139, 164, 169, 189, 189, 192, 205, 216, 266, 272, 284, 299, 328, 353, 358, 361, 363, 379, 382, 384, 389, 395, 516, 517, 520, 524, 562], "ζ = 1/4*": [48, 50, 92, 126, 143, 162, 188, 194, 205, 206, 223, 240, 265, 271, 314, 321, 338, 356, 359, 364, 373, 378, 384, 398, 431, 493, 508, 533, 540, 561], "ζ = 1/2": [91, 93, 98, 100, 162, 172, 173, 190, 199, 203, 215, 237, 253, 265, 315, 319, 322, 354, 360, 369, 372, 377, 383, 427, 434, 490, 490, 542, 549, 557]}}, "density_of_states": {"bin_width_cm-1": 40, "percent_of_modes": [0, 1, 2, 8, 14, 11, 10, 5, 10, 14, 9, 3, 7, 7, 1]}, "mean_frequency_cm-1": 314, "mean_frequency_by_element_cm-1": {"Zn": 182, "Ni": 229, "O": 407}, "debye_temperature_of_the_mean_frequency_K": 602, "widest_gap_cm-1": 0, "zero_point_energy_meV_per_atom": 58.3, "vibrational_free_energy_meV_per_atom": {"50 K": 58, "100 K": 57, "200 K": 49, "298 K": 33, "600 K": -54, "1000 K": -227}, "vibrational_entropy_J_per_K_mol_atoms": {"50 K": 0.6, "100 K": 3.6, "200 K": 12.0, "298 K": 19.4, "600 K": 35.0, "1000 K": 47.3}, "isochoric_heat_capacity_J_per_K_mol_atoms": {"50 K": 1.8, "100 K": 7.7, "200 K": 16.5, "298 K": 20.4, "600 K": 23.6, "1000 K": 24.5}, "isochoric_specific_heat_at_298_K_J_per_g_K": 0.535, "mean_on_site_force_constant_N_per_m": {"Zn": 144, "Ni": 202, "O": 165}, "rms_displacement_along_one_axis_at_298_K_Å": {"Zn": 0.069, "Ni": 0.061, "O": 0.07}, "rms_displacement_along_one_axis_at_0_K_Å": {"Zn": 0.04, "Ni": 0.037, "O": 0.053}, "rms_displacement_by_axis_at_298_K_Å": {"Zn": {"a": 0.07, "b": 0.069, "c": 0.069}, "Ni": {"a": 0.061, "b": 0.06, "c": 0.061}, "O": {"a": 0.07, "b": 0.07, "c": 0.07}}}, "structure": {"cell": {"a": 9.851, "b": 2.973, "c": 7.268, "beta": 119.47}, "sites": [["Zn", "2a", 0, 0, 0], ["Ni", "4i", 0.2002, 0, 0.799], ["Ni", "4i", 0.4003, 0, 0.5996], ["O", "2c", 0, 0, 0.5], ["O", "4i", 0.2009, 0, 0.3021], ["O", "4i", 0.3989, 0, 0.1023]], "relaxed_in": "r²SCAN+U (U = 2.4 eV on Ni)", "starting_structure": "a calculated one from the Materials Project"}, "ground_state": {"method": "r²SCAN+U", "program": "dft", "energy_above_hull_meV_per_atom": 25, "magnetic_order": "antiferromagnetic"}, "notes_on_the_results": {"notes": ["The zone's boundary is listed only where a wave doubles the cell. The softest mode there has 50% of its kinetic energy on Zn, 35% on Ni and 14% on O, and moves the atoms mostly along b. Zn moves furthest.", "The spectrum has no gap wider than 6 cm⁻¹.", "The forces are those of its calculated antiferromagnetic order at 0 K."]}, "run_times": {"this_property": ["r²SCAN+U single point, 188 runs (spin-polarised): from 14 s (20 atoms, 96 k-points) to 2.1 min (80 atoms, 24 k-points) on 16 vCPUs (AMD EPYC), summing to 3.7 h.", "PBEsol+U single point (20 atoms, 60 k-points, spin-polarised): 14 s on 4 vCPUs (AMD EPYC).", "PBEsol+U single point (20 atoms, 225 k-points, spin-polarised): 11 s on 16 vCPUs (AMD EPYC).", "PBEsol+U relaxation (20 atoms, 60 k-points, spin-polarised, 5 steps): 14 s on 16 vCPUs (AMD EPYC).", "PBEsol+U single point with band energies, 2 runs (20 atoms, 225 k-points, spin-polarised): 12 s (bands at 22 k-points) and 26 s (bands at 159 k-points) on 16 vCPUs (AMD EPYC).", "PBEsol+U DFPT permittivity and Born charges with their ground state (20 atoms, 96 k-points, 864-point k-mesh for the field's response in a reduced basis, spin-polarised): 14 min on 32 vCPUs (Intel Xeon).", "phonopy, phonon spectrum and thermal properties from given force constants (10 atoms): 5 s on 4 vCPUs (Intel Xeon).", "phonopy, phonon density of states from given force constants (10 atoms): 3 s on 4 vCPUs (Intel Xeon).", "phonopy, phonon dispersion from given force constants (10 atoms): 1 s on 4 vCPUs (Intel Xeon).", "Together these used 67 vCPU-hours."]}}